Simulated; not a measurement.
{"formula": "NdBi2O4Br", "space_group": "P4/mmm", "property": "point defect", "of": {"defect": "Br on O's site"}, "method": {"name": "HSE06 supercell at one k-point, with the atoms held where r²SCAN left them after a search in PBEsol, and corrected for its size", "program": "VASP 6.6.1, with our DFT code for the band gap and the permittivities, and pydefect 0.10.1 for the correction"}, "notes": ["Charges from +1 to −1 were calculated, in a supercell of 64 atoms whose images lie 11.2 Å apart. There, at one mean-value k-point, away from Γ, VASP relaxed ten defect structures with PBEsol, and then, with r²SCAN, the best at each charge that the defect held. A relaxation stops, often at its first step in the second functional, once it is predicted to gain under 4 meV more in the first or 8 meV in the second, and that gain is counted. One that runs out of steps may have up to 50 meV left. The size correction (after Kumagai and Oba) uses a static permittivity of 15 to 35 by axis.", "Only the nearest neighbours are listed, so longer bonds may be left out.", "A shallow level's depth isn't the hybrid's own, since the model takes its mass and permittivity from the study in r²SCAN.", "The remaining notes are on the crystal's structure and ground state.", "Nd is calculated as trivalent, with its 4f electrons held in the core, so their moment and levels are left out. Its PAW file is pslibrary's, regenerated with an added f projector that was set by agreement with VASP.", "The gap in r²SCAN is typically 20 to 30% too narrow, by our tests.", "With spin–orbit coupling a gap in r²SCAN is usually too narrow, so it needn't be nearer the real one than the gap without.", "The ground state's values with spin–orbit coupling are our DFT code's without it, plus the changes that VASP finds in r²SCAN, since our DFT code can't add it with our PAW files that hold 4f electrons in the core."], "caution": "Some of these results are doubtful; see the notes after them.", "values": {"host_band_gap_eV": 2.14, "stable_charges": [1, 0], "further_charges_may_be_stable": true, "transition_levels": [{"charges": "+1/0", "above_valence_band_eV": 2.14, "below_conduction_band_eV": 0.0, "kind": "shallow donor"}]}, "structure": {"cell": {"a": 3.945, "c": 9.344}, "sites": [["Nd", "1a", 0, 0, 0], ["Bi", "2h", 0.5, 0.5, 0.272], ["O", "4i", 0, 0.5, 0.1571], ["Br", "1b", 0, 0, 0.5]], "relaxed_in": "r²SCAN", "starting_structure": "a measured one from the Crystallography Open Database"}, "ground_state": {"method": "r²SCAN", "program": "our DFT code", "energy_above_hull_meV_per_atom": 0, "magnetic_order_without_4f_moments": "none"}, "notes_on_the_results": {"notes": ["VASP then ran HSE06 on two of the defect's structures and on the perfect cell, with the atoms held. Those are the states that were stable in r²SCAN or might become so, and the hybrid hasn't tested any other charge. The valence-band top is the perfect cell's highest level, moved by r²SCAN's step from its k-point to the true top, and the gap of 2.1 eV is HSE06's by our DFT code. These values leave out spin–orbit coupling, which narrows the ground state's gap by 0.17 eV. The 4f electrons of Nd are held in the core, so any band edge, level or trapping that they would bring is left out.", "As the Fermi level rises through the gap, the defect's charge goes from +1 to 0. (+1/0) is shallow: no deeper state of its electron was found, and a hydrogen-like model with a calculated band mass of 0.28 free-electron masses binds it by under 0.01 eV. No negative state was found to be stable in the gap.", "Counting from the valence-band top, the study from r²SCAN's energies, in the same gap, has (+1/0) shallow, under 0.01 eV from the conduction-band bottom by a hydrogen-like model.", "At a charge of +1, it has 2 Bi at 2.67 Å, 4 O at 2.87 Å and 2 Nd at 2.95 Å, where O had 2 Bi at 2.25 Å, 2 Nd at 2.46 Å and 4 O at 2.79 Å, and lies 0.6 Å off the site.", "In HSE06 some of the charge is in a band at a charge of 0, so that state is left out.", "At a charge of −1 the extra electrons spread widely from each of the search's usual starting structures that settled in PBEsol, whose conduction band lies too low. So four distorted starting structures were relaxed again at a k-point where that band lies 1.07 eV higher. None gave a settled structure with those electrons localised in the gap. A DX centre isn't ruled out.", "These further numbers aren't settled. A state at a charge of 0 isn't counted, since some of the charge is in a band. If it is counted, then by HSE06's own states, at +1 and 0, (+1/0) lies 0.54 eV inside the conduction band. The energy of so spread an electron depends on the cell. At its one k-point, the perfect crystal's lowest empty level lies 0.70 eV above the conduction-band bottom, and the electron gains up to 0.11 eV by exchange with itself.", "The remaining notes are on the crystal's structure and ground state.", "The ground state's band edges weren't searched for again with spin–orbit coupling, so its gap with that may be too wide."], "on_the_method": {"known_error": "This sort of defect wasn't checked systematically, but donors' levels deeper than 0.1 eV were 0.3 eV from measured ones on average, and anion vacancies' 0.5 eV."}}, "run_times": {"this_property": ["Our DFT code, r²SCAN single point, 2 runs (8 atoms): 5 s (64 k-points) and 6 s (256 k-points) on 4 vCPUs (Intel Xeon).", "Our DFT code, HSE06 single point with band energies (8 atoms, 64 k-points, bands at 1 k-point): 20 s on 16 vCPUs (Intel Xeon).", "Our DFT code, r²SCAN single point with band energies (8 atoms, 128 k-points, bands at 4 k-points): 5 s on 4 vCPUs (AMD EPYC).", "Our DFT code, r²SCAN DFPT Γ-point phonons, permittivity and Born charges with their ground state (8 atoms, 100 k-points, 400-point k-mesh for the field's response in a reduced basis, 1,176-point k-mesh for the sum of the electric susceptibility): 61 s on 16 vCPUs (AMD EPYC).", "pydefect, finite-size charge corrections, 10 runs: 2 to 3 s each on 4 vCPUs (Intel Xeon), summing to 21 s.", "Its runs, timed or not, include those on the perfect crystal, and the semilocal search for the defect's structures."]}}